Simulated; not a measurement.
{"film": "Mo", "face": "Mo(110)", "precursor": "MoHCp(CO)3", "co_reactants": ["O2", "CH3OH"], "abbreviations": {"CpH": "cyclopentadiene, C5H6", "Cp": "cyclopentadienyl, C5H5"}, "about": "A calculated cycle of thermal atomic layer deposition (ALD), in growth on one face of the film itself, so it says nothing of nucleation on another material. Its values are calculated, and use a measurement only where they say so. The precursor and the process may never have been tried, and volatility wasn't calculated. * marks an adsorbed species, (g) a gas and (s) a solid. Formulas show which atoms are joined, and no multiple bonds.", "caveat": "In rev-vdW-DF2's tests of this slab with Cl, CO and an adatom, a finer k-mesh than the energies' moved an energy of adsorption by up to 0.03 eV (1.5%), a wider cell (where the site was the same) by 0.02 eV (0.8%), and more held layers by 0.02 eV (0.9%), where the percentages are of those energies' mean size. ", "series": ["Thermal ALD on Mo(110) with O2 and then CH3OH, in which the metal's precursor changes", "Thermal ALD on Mo(110) from MoHCp(CO)3, in which the co-reactant changes", "Thermal ALD from MoHCp(CO)3 and O2 and then CH3OH, in which the film or its face changes"], "conditions": "MoHCp(CO)3 at 10 Pa for 2 s, then O2 at 100 Pa for 10 s, then CH3OH at 100 Pa for 10 s, each followed by 5 s in vacuum.", "method": {"slab": "The slab was cut from the crystal at rev-vdW-DF2's lattice (a = 3.149 Å), and is 6.7 Å thick, with its lowest 50% of atoms held.", "dft": "Plane-wave PAW DFT in our DFT code. Each adsorbed fragment and each step was calculated alone on a slab about 11 to 14 Å wide. Learned potentials proposed poses and paths, and rev-vdW-DF2 gave the structures and the adsorbates' harmonic vibrations. r²SCAN+rVV10, optB88-vdW and RPBE are single points on those. optB88-vdW is close kin to rev-vdW-DF2, so their agreement shows little. RPBE has no dispersion, and can leave a molecule unbound on those structures, which acts as a false barrier to its landing, so its kinetics means little for bulky precursors.", "network": "The steps were listed by rule: the loss of each ligand, the scissions of small fragments, chosen transfers of H and of ligands, and the ways to volatile products. A step outside that list may be faster. A metal complex or silane that any of our cycles doses is taken only in the pose in which it lands, even where a step makes it on the face. Some have a form that is lower by 0.2 to about 2 eV, so such a step can be far too slow. A larger ligand breaks down only by the one or two routes that a rough search with the learned potential PET-MAD found easiest, and takes H in one order. That choice matters: for one Ru precursor, adding other cycles' carbon fragments cut the growth 7 to 600 times, and the precursor's own deposition thousands of times.", "rates": "Harmonic transition-state theory, on the adsorbates' own modes less a saddle's lowest, with those under 50 cm⁻¹ raised to that, and ideal gases with their full entropy. There's no tunnelling, and equivalent paths count once. Diffusion and a molecule's landing in its adsorbed state are assumed to have no barrier. An atom joins or leaves a solid, with no barrier, as a bare adatom. On a flat face a lone one usually lies well above the solid, so the last ligand may leave more easily at a real step or island. A metal atom can also do so with one of the face's O, as at a kink, and in a further run with one halogen. Either can give etching, which may or may not be real. Where DFT's layers of a compound film's own elements, or of Al or Zn, gather into islands, atoms also pass straight between those and the solids, which can speed etching as well as growth, though a step's values are a lone adatom's. Other atoms first have to leave theirs.", "simulation": "Our own mean-field rate equations, with 15 sites a nm² and nothing fitted to measurements, ran from the clean face for up to 100 cycles. Residues can go on building up for thousands, so even a growth that isn't marked as still changing may later fall, or stop. By-products never return, one with a metal, Si or B but no C or H leaves no faster than its vapour pressure in that functional allows (where it isn't also a reactant, and the calculated solids and 100 Pa of O2 can make it up; RPBE's is often many powers of ten above the others', and can give false etching), and the face keeps its structure. In a cycle, residues stay on top and block the face, and a solid that their chemical potentials favour is only noted. The precursor was also run by itself, on the steps that all its cycles on this face share, and once more with its metal's carbides, nitrides, oxides and phosphides free to grow and one atomic layer of the film within reach. Any carbon of its own can also become graphite, with no barrier, in a third such run, and in no other. In those three its own O, and its N except on a nitride, are crowded as its other fragments are. No other solid has a surface of its own, so the model can miss the growth of an oxide that ends a real window. The cycles ended sooner only where they repeated exactly, or were very slow to integrate. Any others are marked as still changing if their deposit varied by over 5% plus 0.005 atoms a nm² in the last 30, unless they swing. A swing's mean can depend on the time steps. Bare foreign adatoms that are under 1e-20 a site name no solid, unless the face also holds islands of them, or bare carbon chains.", "crowding": "A fragment's binding weakens as in DFT's layers of it, or of one with the same two or more atoms other than H, and steeply beyond the densest, which a small cell can make too sharp for a large ligand. Any other, and NH3, is raised by the layer's spreading pressure times its van der Waals footprint, and if it's volatile by at most its binding. Any attraction in DFT's layers is left out, unless single atoms gather into islands. A gas with a calculated vapour pressure counts as volatile above 1e-4 Pa, a sharp switch that can itself start or stop the growth. Only this cycle's own layers lend their curves, so another cycle on this face may crowd the same fragment differently. A molecule that may lie on top of the layer takes almost no room, so one that evaporates slowly can pile up past a layer. A metal complex's saddle is raised as its reactants are, and any other by the mean of its two sides. There are no hydrogen bonds between unlike species, so NH3 and H2O are hindered too much. In 5678 of our rev-vdW-DF2 calculations of a fragment or a saddle in a layer of another, made after this rule was chosen, the mean rise was 0.52 eV, and 0.80 eV by this rule, whose mean error was 0.50 eV (77% of the rises' mean size). 40% of those layers were of O, CO, Cl or F, and 75% on pure metals. A full layer can jam, since a step's products need their whole size in it, which can give a false lack of growth. Growth can be very sensitive to those sizes: making one residue 7% smaller cut one cycle's a hundredfold, and giving fragments that differ only in H their own sizes, in place of one, moved some onsets by over 200 K, in several functionals alike. The model also assumes that H crowds only H, that bare metal atoms crowd only each other, that a co-reactant's own O, N, halogen, Si, B, Al or Zn species crowd only each other (but for O beside a halide or oxide precursor), and that all the rest crowd each other. In DFT's layers those groups do crowd each other. The assumption stands in for a real layer's defects and for reactions on top of it, so the groups' amounts can add up to more than a real face holds. One further run has a single group. Where a layer was calculated in two cells, and its lone fragment binds more strongly in the wider one than in the narrower, that gain is left out, as is any smaller repulsion."}, "checks_against_measurements": ["This model missed our pass mark against published processes (70% of each outcome right, and temperatures within 50 K, better than guessing their median and 75% in order). So did an earlier version, whose cases guided its changes. It ran at its own doses, on flat faces, and is fitted to no case, but wasn't built blind to any. Growth counted, self-limited or not, at any temperature that the paper tried, unless one foreign solid stayed favoured. The figures are rev-vdW-DF2's. Its new cases are too few for a pass. Of 6 processes that grew the metal, it grew it in 3, but all of those are just old cases with one more dose. In 6 that grew an oxide or a nitride, it grew no metal, but nothing else either. For 7 precursors, its temperatures of decomposition were a mean 219 K from the published ones (42% of the absolute temperature; +162 K with its sign), or 120 K (23%; +40 K) if their carbon can become graphite, against 85 K for guessing their median. Many of the published ones are only upper bounds, and one is disputed. On the old cases, which are no test of the changes, it grew the metal in 19 of the 24 that did (RPBE in 4, and rev-vdW-DF2 in 2 if every adsorbate crowds every other), and wrongly in 3 of the 11 that didn't. It was off by 78 K (16%; +58 K) in 18 lowest reported temperatures of growth, against 47 K for guessing, and by 267 K (50%; +255 K) in 8 of decomposition, or 126 K (24%; +37 K) with graphite, against 86 K. Temperatures outside 50 to 650 °C count as those ends, and without graphite 9 of the 15 precursors didn't decompose below 650 °C. Most of the processes that grew the metal burn the ligands of Ru, Rh or Ir, and none confirms the model's growth from a chloride, or of a silicide or an aluminide.", "Against the tabulated enthalpies of 26 whole reactions of 12 precursors (halides, carbonyls and RuO₄), for each molecule of precursor, the mean absolute error was 1.57 eV (47% of the mean size) in rev-vdW-DF2, 1.59 (47%) in r²SCAN+rVV10, 1.94 (57%) in optB88-vdW and 1.76 (52%) in RPBE. Every one was too far uphill in every method, so the methods' spread doesn't show this error. VASP repeated three of them in all but RPBE, and was a further 0.05 to 0.36 eV uphill (2% to 13% of the error). In rev-vdW-DF2, 93 differences between them of over 0.3 eV (5.1 on average) were 15% off, and 95% had the right sign. So rev-vdW-DF2 missed our pass mark (0.5 eV and 15%). For 3 that burn two precursors' ligands, the mean absolute error was 5.53 eV (8.9% of the mean size) in rev-vdW-DF2, 4.46 (7.1%) in r²SCAN+rVV10, 5.67 (9.1%) in optB88-vdW and 4.88 (7.8%) in RPBE. So rev-vdW-DF2 missed our pass mark (the same).", "Against 15 barriers of small molecules on Ru, Rh, Ir and NiAl, derived from measurements (three are those of functionals that match molecular beams, one of them RPBE), the mean absolute error was 0.41 eV (46% of the mean size) in rev-vdW-DF2, 0.50 (55%) in r²SCAN+rVV10, 0.35 (39%) in optB88-vdW and 0.16 (18%) in RPBE. On average rev-vdW-DF2 put the 7 from the gas 0.56 eV (77%) too low, the 5 splittings on the surface 0.29 eV (31%) too low and the 3 recombinations 0.28 eV (22%) too high. In rev-vdW-DF2, 29 differences between them of over 0.2 eV (0.87 on average) were 58% off, and 86% had the right sign. So rev-vdW-DF2 missed our pass mark (0.2 eV and 25%, with differences under 50% off and 85% right in sign). RPBE met it. Trends between faces are barely tested. No measured case had a halogen, a precursor or a large ligand, or was on Mo or a silicide.", "Against 9 binding energies of H, O and small molecules on Ru, Rh and Ir, derived from measurements, the mean absolute error was 0.33 eV (29% of the mean size) in rev-vdW-DF2, 0.49 (43%) in r²SCAN+rVV10, 0.33 (29%) in optB88-vdW and 0.29 (25%) in RPBE. In rev-vdW-DF2, all of them were too strong. RPBE's error is mostly that of NH₃ and two alkanes, which it binds too weakly or not at all. In rev-vdW-DF2, 7 differences between them of over 0.2 eV (0.61 on average) were 25% off, and 100% had the right sign. So rev-vdW-DF2 missed our pass mark (0.2 eV and 25%, with differences under 50% off and 85% right in sign). Trends between faces are barely tested. No measured case had a halogen, a precursor or a large ligand, or was on Mo or a compound."], "this_network": {"fragments": 91, "steps": {"with a saddle": 155, "with no saddle on their lowest proposed path": 1, "with an estimated top": 9, "dropped, since a fragment of theirs falls apart by itself": 1}, "layers": 12}, "how_steps_are_given": "Each functional's list is the reaction energy and the barrier (electronic, in eV), and log10 of the rate constant per second at 200, 300 and 400 °C. All are for the bare face, and count from reactants that lie apart, so crowding changes them. A rate is the constant times each reactant's coverage, and a landing's is for one site at its dose's pressure. The bonds and the prefactor are rev-vdW-DF2's, and the prefactor goes with the electronic barrier at 300 °C. The lists of fastest steps rank only scissions, chosen transfers and desorption, and not additions or most other reverse steps, which may be faster.", "cycle": {"simulation": "rev-vdW-DF2's at 275 °C", "outcome": "self-limited growth", "its last cycle's balance for each Mo atom, to two figures, without traces but with side reactions, which an endless supply of gas can make huge": "MoHCp(CO)3(g) + 2900 CH3OH(g) + 27 O2(g) → Mo(s) + 0.41 CpH(g) + 52 CO2(g) + 2800 CO(g) + 5700 H2(g)", "route": "One closed route along that cycle's net flows, for one unit of Mo. Others run beside it, so its net reaction needn't be the balance. On balance this route takes up no CH3OH.", "net": {"reaction": "MoHCp(CO)3(g) + 5 O2(g) → Mo(s) + 5 CO2(g) + 3 CO(g) + 3 H2(g)", "electronic energy, and free energy at 200, 300 and 400 °C with each gas at 1 bar, in eV": {"rev-vdW-DF2": [-17.46, -20.91, -21.54, -22.17], "r²SCAN+rVV10": [-16.91, -20.36, -20.99, -21.62], "optB88-vdW": [-17.65, -21.1, -21.73, -22.36], "RPBE": [-17.54, -21.0, -21.62, -22.25]}, "agreement": "The functionals agree on the sign at 300 °C, where they differ by up to 0.74 eV, or 3% of its mean size.", "by_other_methods": {"about": "Enthalpy at 298 K, partly from measurement. The gases and the solid's free atoms are in each method, in Gaussians, with rev-vdW-DF2's vibrations. The atoms condense by their elements' measured enthalpies of sublimation (CRC Handbook, 2000), and a compound forms from its elements in rev-vdW-DF2. It has no spin–orbit coupling, whose lowering of a heavy atom would put deposition further downhill. No rate or simulation uses it. Against the tabulated enthalpies of 12 reductions of gaseous halides and oxides by H₂, the mean absolute error was 0.46 eV (20% of the mean size) in ωB97M-V, 0.55 (23%) in ωB97M(2) and 0.35 (15%) in CCSD(T). So ωB97M-V missed our pass mark (0.5 eV and 15%). On the 26 reactions by which the slabs' methods were checked, the mean absolute error was 0.72 eV (21% of the mean size) in ωB97M-V, 0.85 (25%) in ωB97M(2) and 0.32 (9.4%) in CCSD(T). On the 3 that burn ligands, the mean absolute error was 1.68 eV (2.7% of the mean size) in ωB97M-V, 1.68 (2.7%) in ωB97M(2) and 0.32 (2.1%) in CCSD(T) (on the 1 that gave a value). No scored case had Rh or Ir.", "enthalpy_at_25_°C_eV": {"CCSD(T)": -20.28, "ωB97M-V": -20.19, "ωB97M(2)": -19.68}}}, "doses": [{"dose": "MoHCp(CO)3", "sum": "MoHCp(CO)3(g) → Mo(s) + 3 CO(g) + 3 H2(g) + 2 C2* + C*", "steps": [{"step": "MoHCp(CO)3(g) → MoHCp(CO)3*", "rev-vdW-DF2": [-5.47, 0.0, 3.7, 3.7, 3.6], "r²SCAN+rVV10": [-5.98, 0.0, 3.7, 3.7, 3.6], "optB88-vdW": [-5.23, 0.0, 3.7, 3.7, 3.6], "RPBE": [-2.89, 0.0, 3.7, 3.7, 3.6]}, {"step": "MoHCp(CO)3* → MoCp(CO)3* + H*, with no saddle by assumption", "note": "Many starts of MoHCp(CO)3* fell apart as they relaxed on the learned potential PET-MAD, so the simulation lets it split and rejoin with no saddle, beside any path that has one. DFT didn't test that.", "reaction_energy_eV": {"rev-vdW-DF2": -1.09, "r²SCAN+rVV10": -1.2, "optB88-vdW": -1.07, "RPBE": -1.14}}, {"step": "MoCp(CO)3* → MoCp(CO)2* + CO*", "rev-vdW-DF2": [0.14, 0.48, 8.3, 9.2, 9.8], "r²SCAN+rVV10": [0.05, 0.49, 8.3, 9.2, 9.8], "optB88-vdW": [0.1, 0.46, 8.5, 9.4, 10.0], "RPBE": [0.01, 0.44, 8.8, 9.6, 10.2], "bonds_at_the_saddle": "Mo–C 2.69 Å", "log10_prefactor": 13.4}, {"step": "CO* → CO(g)", "times": "3", "rev-vdW-DF2": [1.97, 1.97, -4.7, -1.1, 1.4], "r²SCAN+rVV10": [2.17, 2.17, -6.7, -2.8, -0.1], "optB88-vdW": [1.91, 1.91, -4.0, -0.5, 1.8], "RPBE": [1.45, 1.45, 0.9, 3.5, 5.3], "log10_prefactor": 16.2}, {"step": "MoCp(CO)2* + H* → MoHCp(CO)2*", "rev-vdW-DF2": [0.35, 0.41, 8.5, 9.3, 9.9], "r²SCAN+rVV10": [0.42, 0.51, 7.5, 8.4, 9.1], "optB88-vdW": [0.37, 0.43, 8.3, 9.2, 9.7], "RPBE": [0.36, 0.36, 8.5, 9.3, 9.9], "bonds_at_the_saddle": "Mo–H 2.29 Å", "log10_prefactor": 12.9}, {"step": "MoHCp(CO)2* → MoHCp(CO)* + CO*", "rev-vdW-DF2": [0.32, 0.45, 8.3, 9.2, 9.7], "r²SCAN+rVV10": [0.26, 0.45, 8.3, 9.2, 9.8], "optB88-vdW": [0.24, 0.41, 8.7, 9.5, 10.0], "RPBE": [0.06, 0.41, 8.8, 9.5, 10.1], "bonds_at_the_saddle": "Mo–C 2.60 Å", "log10_prefactor": 13.1}, {"step": "MoHCp(CO)* → MoH(Cp)* + CO*", "note": "Its top isn't a converged saddle, but is held where a learned potential's was. In DFT further bonds parted beyond its top.", "rev-vdW-DF2": [0.61, 0.95, 3.4, 5.2, 6.4], "r²SCAN+rVV10": [0.66, 0.96, 3.2, 5.0, 6.3], "optB88-vdW": [0.7, 0.91, 3.9, 5.6, 6.7], "RPBE": [1.02, 1.02, 3.6, 5.4, 6.6], "log10_prefactor": 13.5}, {"step": "MoH(Cp)* → Mo(Cp)* + H*", "rev-vdW-DF2": [0.06, 0.33, 9.8, 10.4, 10.8], "r²SCAN+rVV10": [0.04, 0.34, 9.7, 10.3, 10.7], "optB88-vdW": [0.07, 0.36, 9.4, 10.1, 10.5], "RPBE": [0.06, 0.35, 9.6, 10.2, 10.6], "bonds_at_the_saddle": "Mo–H 2.90 Å", "log10_prefactor": 13.3}, {"step": "Mo(Cp)* → Mo* + (Cp)*", "rev-vdW-DF2": [-0.03, 0.15, 11.0, 11.3, 11.5], "r²SCAN+rVV10": [-0.05, 0.18, 10.7, 11.1, 11.3], "optB88-vdW": [-0.07, 0.11, 11.4, 11.7, 11.9], "RPBE": [-0.12, 0.11, 11.4, 11.6, 11.8], "bonds_at_the_saddle": "Mo–C 3.27 Å", "log10_prefactor": 12.6}, {"step": "(Cp)* → CHCHCHCHCH*", "rev-vdW-DF2": [-0.53, 0.63, 6.7, 7.8, 8.6], "r²SCAN+rVV10": [-0.61, 0.65, 6.6, 7.7, 8.5], "optB88-vdW": [-0.52, 0.66, 6.4, 7.6, 8.4], "RPBE": [-0.46, 0.69, 6.2, 7.4, 8.2], "bonds_at_the_saddle": "C–C 2.00 Å", "log10_prefactor": 13.4}, {"step": "CHCHCHCHCH* → CHCHCCHCH* + H*", "rev-vdW-DF2": [-0.44, 0.43, 10.5, 11.0, 11.4], "r²SCAN+rVV10": [-0.53, 0.4, 10.7, 11.2, 11.6], "optB88-vdW": [-0.42, 0.48, 9.9, 10.5, 11.0], "RPBE": [-0.38, 0.49, 9.8, 10.5, 10.9], "bonds_at_the_saddle": "C–H 1.54 Å", "log10_prefactor": 14.8}, {"step": "CHCHCCHCH* → CHCHC* + C2H2*", "rev-vdW-DF2": [-0.74, 0.59, 7.0, 8.1, 8.9], "r²SCAN+rVV10": [-0.89, 0.61, 6.8, 7.9, 8.7], "optB88-vdW": [-0.68, 0.65, 6.4, 7.6, 8.4], "RPBE": [-0.75, 0.61, 6.9, 8.0, 8.8], "bonds_at_the_saddle": "C–C 1.98 Å", "log10_prefactor": 13.3}, {"step": "CHCHC* → CHC* + CH*", "rev-vdW-DF2": [-0.91, 0.38, 9.2, 9.9, 10.3], "r²SCAN+rVV10": [-1.03, 0.37, 9.4, 10.0, 10.4], "optB88-vdW": [-0.91, 0.4, 9.0, 9.7, 10.2], "RPBE": [-0.94, 0.39, 9.2, 9.8, 10.3], "bonds_at_the_saddle": "C–C 1.86 Å", "log10_prefactor": 13.2}, {"step": "C2H2* → CHC* + H*", "rev-vdW-DF2": [-0.03, 1.07, 3.5, 5.3, 6.5], "r²SCAN+rVV10": [-0.08, 1.12, 3.0, 4.8, 6.1], "optB88-vdW": [-0.01, 1.1, 3.2, 5.0, 6.3], "RPBE": [0.01, 1.12, 3.0, 4.9, 6.2], "bonds_at_the_saddle": "C–H 1.69 Å", "log10_prefactor": 14.7}, {"step": "CHC* → C2* + H*", "times": "2", "rev-vdW-DF2": [-0.15, 1.0, 3.8, 5.5, 6.6], "r²SCAN+rVV10": [-0.21, 1.02, 3.6, 5.3, 6.5], "optB88-vdW": [-0.14, 1.05, 3.3, 5.1, 6.3], "RPBE": [-0.1, 1.05, 3.3, 5.0, 6.3], "bonds_at_the_saddle": "C–H 1.39 Å", "log10_prefactor": 14.3}, {"step": "CH* → C* + H*", "rev-vdW-DF2": [-0.01, 1.11, 2.3, 4.2, 5.5], "r²SCAN+rVV10": [-0.03, 1.18, 1.5, 3.5, 4.9], "optB88-vdW": [0.04, 1.17, 1.6, 3.6, 5.0], "RPBE": [0.16, 1.24, 0.9, 3.0, 4.5], "bonds_at_the_saddle": "C–H 1.53 Å", "log10_prefactor": 13.9}, {"step": "2 H* → H2*, with no saddle by assumption", "times": "3", "note": "Many starts of H2* fell apart as they relaxed on the learned potential PET-MAD, so the simulation lets it split and rejoin with no saddle, beside any path that has one. DFT didn't test that.", "reaction_energy_eV": {"rev-vdW-DF2": 1.01, "r²SCAN+rVV10": 1.13, "optB88-vdW": 0.99, "RPBE": 0.95}}, {"step": "H2* → H2(g)", "times": "3", "rev-vdW-DF2": [0.4, 0.4, 10.5, 11.1, 11.6], "r²SCAN+rVV10": [0.49, 0.49, 9.5, 10.3, 10.9], "optB88-vdW": [0.35, 0.35, 11.0, 11.6, 11.9], "RPBE": [0.21, 0.21, 12.6, 12.8, 13.0], "log10_prefactor": 14.7}, {"step": "Mo* → Mo(s)", "reaction_energy_eV": {"rev-vdW-DF2": -1.12, "r²SCAN+rVV10": -1.18, "optB88-vdW": -1.03, "RPBE": -0.99}}]}, {"dose": "O2", "sum": "5 O2(g) + 2 C2* + C* → 5 CO2(g)", "steps": [{"step": "O2(g) → O2*", "times": "5", "rev-vdW-DF2": [-1.65, 0.0, 5.2, 5.1, 5.1], "r²SCAN+rVV10": [-1.42, 0.0, 5.2, 5.1, 5.1], "optB88-vdW": [-1.7, 0.0, 5.2, 5.1, 5.1], "RPBE": [-1.24, 0.0, 5.2, 5.1, 5.1]}, {"step": "O2* → 2 O*, with no saddle by assumption", "times": "5", "note": "Many starts of O2* fell apart as they relaxed on the learned potential PET-MAD, so the simulation lets it split and rejoin with no saddle, beside any path that has one. DFT didn't test that.", "reaction_energy_eV": {"rev-vdW-DF2": -6.85, "r²SCAN+rVV10": -7.38, "optB88-vdW": -6.89, "RPBE": -6.29}}, {"step": "C2* + O* → CCO*", "times": "2", "rev-vdW-DF2": [2.17, 2.7, -15.2, -10.2, -6.7], "r²SCAN+rVV10": [2.36, 2.87, -17.0, -11.7, -8.0], "optB88-vdW": [2.22, 2.74, -15.7, -10.6, -7.0], "RPBE": [1.98, 2.7, -15.2, -10.2, -6.7], "bonds_at_the_saddle": "C–O 1.58 Å", "log10_prefactor": 13.5}, {"step": "CCO* → CO* + C*", "times": "2", "rev-vdW-DF2": [-0.3, 0.84, 4.9, 6.4, 7.5], "r²SCAN+rVV10": [-0.37, 0.89, 4.4, 6.1, 7.2], "optB88-vdW": [-0.3, 0.79, 5.4, 6.9, 7.9], "RPBE": [-0.23, 0.64, 7.0, 8.2, 9.1], "bonds_at_the_saddle": "C–C 1.78 Å", "log10_prefactor": 13.9}, {"step": "C* + O* → CO*", "times": "3", "rev-vdW-DF2": [1.73, 2.56, -13.8, -9.0, -5.7], "r²SCAN+rVV10": [1.88, 2.79, -16.1, -11.0, -7.4], "optB88-vdW": [1.71, 2.54, -13.5, -8.8, -5.5], "RPBE": [1.4, 2.42, -12.3, -7.8, -4.7], "bonds_at_the_saddle": "C–O 1.88 Å", "log10_prefactor": 13.5}, {"step": "CO* + O* → CO2*", "times": "5", "rev-vdW-DF2": [1.47, 1.74, -5.9, -2.7, -0.4], "r²SCAN+rVV10": [1.56, 1.86, -7.2, -3.8, -1.3], "optB88-vdW": [1.51, 1.76, -6.1, -2.8, -0.5], "RPBE": [1.58, 1.77, -6.2, -2.9, -0.6], "bonds_at_the_saddle": "C–O 1.66 Å", "log10_prefactor": 12.6}, {"step": "CO2* → CO2(g)", "times": "5", "rev-vdW-DF2": [1.55, 1.55, 0.1, 3.0, 5.0], "r²SCAN+rVV10": [1.77, 1.77, -2.2, 1.0, 3.3], "optB88-vdW": [1.54, 1.54, 0.2, 3.1, 5.1], "RPBE": [0.58, 0.58, 10.5, 11.6, 12.3], "log10_prefactor": 16.7}]}]}, "competing_reactions": {"fastest_steps_of_each_reactant_and_ligand": {"MoHCp(CO)3*": [{"step": "MoHCp(CO)3* → MoCp(CO)3* + H*", "rev-vdW-DF2": [-1.09, 0.01, 13.0, 13.1, 13.1], "r²SCAN+rVV10": [-1.2, 0.01, 13.0, 13.1, 13.1], "optB88-vdW": [-1.07, 0.01, 13.0, 13.1, 13.1], "RPBE": [-1.14, 0.01, 13.0, 13.1, 13.1], "bonds_at_the_saddle": "Mo–H 2.08 Å", "log10_prefactor": 13.1}, {"step": "MoHCp(CO)3* → MoHCp(CO)2* + CO*", "rev-vdW-DF2": [-0.61, 0.03, 12.3, 12.3, 12.4], "r²SCAN+rVV10": [-0.73, 0.01, 12.5, 12.5, 12.5], "optB88-vdW": [-0.61, 0.02, 12.4, 12.5, 12.5], "RPBE": [-0.77, 0.01, 12.5, 12.5, 12.5], "bonds_at_the_saddle": "Mo–C 2.45 Å", "log10_prefactor": 12.6}, {"step": "MoHCp(CO)3* → MoH(cyclo[CCHCHCHCH])(CO)3* + H*", "rev-vdW-DF2": [-0.04, 1.72, -2.4, 0.5, 2.5], "r²SCAN+rVV10": [-0.1, 1.82, -3.5, -0.4, 1.8], "optB88-vdW": [0.06, 1.82, -3.4, -0.3, 1.8], "RPBE": [0.2, 2.03, -5.7, -2.2, 0.2], "bonds_at_the_saddle": "C–H 1.54 Å", "log10_prefactor": 15.6}, {"step": "MoHCp(CO)3* → MoHCp(CO)3(g)", "rev-vdW-DF2": [5.47, 5.47, -38.0, -27.7, -20.6], "r²SCAN+rVV10": [5.98, 5.98, -43.4, -32.2, -24.4], "optB88-vdW": [5.23, 5.23, -35.4, -25.6, -18.8], "RPBE": [2.89, 2.89, -10.5, -5.0, -1.2], "log10_prefactor": 20.4}], "O2*": [{"step": "O2* → 2 O*", "rev-vdW-DF2": [-6.85, 0.08, 11.6, 11.7, 11.8], "r²SCAN+rVV10": [-7.38, 0.05, 11.9, 12.0, 12.1], "optB88-vdW": [-6.89, 0.08, 11.6, 11.8, 11.9], "RPBE": [-6.29, 0.14, 11.0, 11.2, 11.4], "bonds_at_the_saddle": "O–O 1.30 Å", "log10_prefactor": 12.4}, {"step": "O2* → O2(g)", "rev-vdW-DF2": [1.65, 1.65, -1.2, 1.7, 3.7], "r²SCAN+rVV10": [1.42, 1.42, 1.2, 3.7, 5.4], "optB88-vdW": [1.7, 1.7, -1.8, 1.2, 3.3], "RPBE": [1.24, 1.24, 3.1, 5.3, 6.8], "log10_prefactor": 16.2}], "CH3OH*": [{"step": "CH3OH* → CH3O* + H*", "rev-vdW-DF2": [-1.57, 0.25, 11.6, 11.7, 11.9], "r²SCAN+rVV10": [-1.69, 0.25, 11.5, 11.7, 11.8], "optB88-vdW": [-1.58, 0.28, 11.2, 11.4, 11.6], "RPBE": [-1.29, 0.41, 9.8, 10.3, 10.6], "bonds_at_the_saddle": "O–H 1.18 Å", "log10_prefactor": 13.9}, {"step": "CH3OH* → CH3OH(g)", "rev-vdW-DF2": [0.84, 0.84, 7.7, 9.1, 10.0], "r²SCAN+rVV10": [0.96, 0.96, 6.4, 8.0, 9.1], "optB88-vdW": [0.87, 0.87, 7.4, 8.8, 9.8], "RPBE": [0.27, 0.27, 13.0, 13.1, 13.1], "log10_prefactor": 16.5}, {"step": "CH3OH* → CH2OH* + H*", "rev-vdW-DF2": [-0.56, 0.69, 6.2, 7.2, 7.9], "r²SCAN+rVV10": [-0.66, 0.72, 6.0, 7.0, 7.7], "optB88-vdW": [-0.47, 0.78, 5.3, 6.4, 7.3], "RPBE": [-0.26, 0.91, 3.9, 5.3, 6.3], "bonds_at_the_saddle": "C–H 1.48 Å", "log10_prefactor": 13.3}], "(Cp)*": [{"step": "(Cp)* → CHCHCHCHCH*", "values": "as above"}, {"step": "(Cp)* → cyclo[CCHCHCHCH]* + H*", "rev-vdW-DF2": [-0.31, 0.75, 6.2, 7.3, 8.2], "r²SCAN+rVV10": [-0.41, 0.75, 6.2, 7.4, 8.2], "optB88-vdW": [-0.29, 0.8, 5.7, 6.9, 7.8], "RPBE": [-0.27, 0.78, 5.9, 7.1, 8.0], "bonds_at_the_saddle": "C–H 1.51 Å", "log10_prefactor": 14.0}, {"step": "(Cp)* + O* → cyclo[CCHCHCHCH]* + OH*", "rev-vdW-DF2": [0.81, 1.51, -2.2, 0.4, 2.3], "r²SCAN+rVV10": [0.76, 1.51, -2.2, 0.4, 2.3], "optB88-vdW": [0.82, 1.55, -2.6, 0.1, 2.0], "RPBE": [0.83, 1.5, -2.1, 0.5, 2.4], "bonds_at_the_saddle": "C–H 1.58 Å, H–O 1.16 Å", "log10_prefactor": 13.7}], "CO*": [{"step": "CO* → C* + O*", "rev-vdW-DF2": [-1.73, 0.83, 3.9, 5.4, 6.4], "r²SCAN+rVV10": [-1.88, 0.9, 3.1, 4.7, 5.8], "optB88-vdW": [-1.71, 0.82, 4.0, 5.4, 6.4], "RPBE": [-1.4, 1.03, 1.8, 3.6, 4.9], "bonds_at_the_saddle": "C–O 1.88 Å", "log10_prefactor": 12.7}, {"step": "CO* → CO(g)", "values": "as above"}]}, "the_precursor_alone": {"about": "One dose and purge of the precursor on the clean face at 400 °C, in rev-vdW-DF2's simulation.", "gases_given_off_less_taken_up_per_nm2": {"CO(g)": 8.3, "H2(g)": 7.2, "MoHCp(CO)3(g)": -3.1, "CpH(g)": 0.72, "C2H2(g)": 0.03}, "left_on_each_nm2": {"C2*": 6.2, "O*": 1.1, "C*": 0.82}, "one_of_its_routes": "MoHCp(CO)3(g) → Mo(s) + CpH(g) + 3 CO(g)", "steps": [{"step": "MoHCp(CO)3(g) → MoHCp(CO)3*", "values": "as above"}, {"step": "MoHCp(CO)3* → MoCp(CO)3* + H*, with no saddle by assumption", "values": "as above"}, {"step": "MoCp(CO)3* → MoCp(CO)2* + CO*", "values": "as above"}, {"step": "MoCp(CO)2* + H* → MoHCp(CO)2*", "values": "as above"}, {"step": "MoHCp(CO)2* → MoHCp(CO)* + CO*", "values": "as above"}, {"step": "MoHCp(CO)* → MoH(Cp)* + CO*", "values": "as above"}, {"step": "MoH(Cp)* → Mo(Cp)* + H*", "values": "as above"}, {"step": "Mo(Cp)* → Mo* + (Cp)*", "values": "as above"}, {"step": "(Cp)* + H* → CpH*", "rev-vdW-DF2": [0.68, 0.93, 3.5, 5.2, 6.4], "r²SCAN+rVV10": [0.73, 0.98, 2.9, 4.7, 6.0], "optB88-vdW": [0.66, 0.98, 3.0, 4.7, 6.0], "RPBE": [0.63, 0.95, 3.3, 5.0, 6.2], "bonds_at_the_saddle": "C–H 1.48 Å", "log10_prefactor": 13.3}, {"step": "CpH* → CpH(g)", "rev-vdW-DF2": [2.52, 2.52, -8.9, -4.2, -0.9], "r²SCAN+rVV10": [2.81, 2.81, -12.0, -6.7, -3.1], "optB88-vdW": [2.36, 2.36, -7.2, -2.8, 0.3], "RPBE": [1.12, 1.12, 6.1, 8.1, 9.6], "log10_prefactor": 18.0}, {"step": "CO* → CO(g)", "times": "3", "values": "as above"}, {"step": "Mo* → Mo(s)", "values": "as above"}]}, "by_thermodynamics": {"about": "Each reactant's most favourable overall reaction by itself or with the film, whatever its rate, among the calculated solids and this network's gases, by rev-vdW-DF2's free energy at 300 °C.", "MoHCp(CO)3": {"reaction": "33/2 Mo(s) + MoHCp(CO)3(g) → 8 Mo2C(s) + 3/2 MoO2(s) + 3 H2(g)", "electronic energy, and free energy at 200, 300 and 400 °C with each gas at 1 bar, in eV": {"rev-vdW-DF2": [-9.75, -10.88, -10.96, -11.05], "r²SCAN+rVV10": [-9.44, -10.58, -10.65, -10.75], "optB88-vdW": [-9.63, -10.77, -10.84, -10.93], "RPBE": [-5.79, -6.93, -7.0, -7.09]}, "agreement": "The functionals agree on the sign at 300 °C, where they differ by up to 3.96 eV, or 40% of its mean size."}, "O2": {"reaction": "Mo(s) + O2(g) → MoO2(s)", "electronic energy, and free energy at 200, 300 and 400 °C with each gas at 1 bar, in eV": {"rev-vdW-DF2": [-6.27, -5.32, -5.13, -4.94], "r²SCAN+rVV10": [-6.48, -5.53, -5.34, -5.15], "optB88-vdW": [-6.56, -5.61, -5.42, -5.23], "RPBE": [-5.19, -4.23, -4.04, -3.86]}, "agreement": "The functionals agree on the sign at 300 °C, where they differ by up to 1.38 eV, or 28% of its mean size."}, "CH3OH": {"reaction": "5/2 Mo(s) + CH3OH(g) → Mo2C(s) + 1/2 MoO2(s) + 2 H2(g)", "electronic energy, and free energy at 200, 300 and 400 °C with each gas at 1 bar, in eV": {"rev-vdW-DF2": [-1.41, -2.13, -2.19, -2.26], "r²SCAN+rVV10": [-1.32, -2.03, -2.09, -2.16], "optB88-vdW": [-1.53, -2.25, -2.31, -2.38], "RPBE": [-0.63, -1.35, -1.41, -1.48]}, "agreement": "The functionals agree on the sign at 300 °C, where they differ by up to 0.90 eV, or 45% of its mean size."}}, "decomposition_in_the_gas": {"method": "Single points in Gaussian bases in our DFT code, on PBE0-D3(BJ) structures, for the single steps that a search with the learned potential OrbMol-v2 found likeliest. Saddles have transition-state theory's rates, and bonds that break without one a ceiling, from rejoining at every collision. The rates are for 10 Pa of the vapour in 100 Pa of N2, and are forward ones alone, so less is lost where the products rejoin. Surfaces, chains and routes of several steps aren't counted, and can be far faster. Against 5 measured rates of silanes' and aluminium alkyls' eliminations at high pressure, the rates were off by a mean factor of 18.1 in ωB97M-V, 19.8 in PBE0-D3(BJ) and 86.0 in r²SCAN-D4. As free-energy barriers, in ωB97M-V, 8 differences between them of over 0.2 eV (0.68 on average) were 29% off, and 100% had the right sign. So ωB97M-V missed our pass mark (tenfold, with differences under 50% off and 85% right in sign). No transition metal's rate was checked, nor the slowing at low pressure. These rates aren't in the simulation.", "MoHCp(CO)3": {"fastest_at_400_°C": "MoHCp(CO)3 → MoHCp(CO)2 + CO", "log10 of a ceiling on the calculated channels' forward rate per second at 200, 300 and 400 °C": {"ωB97M-V": [-4.3, -0.5, 2.2], "PBE0-D3(BJ)": [-7.6, -3.2, -0.1], "r²SCAN-D4": [-8.1, -3.6, -0.4], "ωB97M(2)": [-6.0, -1.8, 1.1], "CCSD(T)": [-5.2, -1.2, 1.6]}}, "O2": {"fastest_at_400_°C": "O2 → 2 O", "log10 of a ceiling on the calculated channels' forward rate per second at 200, 300 and 400 °C": {"ωB97M-V": [-48.3, -38.7, -32.0], "PBE0-D3(BJ)": [-49.1, -39.4, -32.5], "r²SCAN-D4": [-51.4, -41.2, -34.1], "ωB97M(2)": [-47.9, -38.4, -31.7], "CCSD(T)": [-45.8, -36.6, -30.2]}}, "CH3OH": {"fastest_at_400_°C": "CH3OH → CH3 + OH", "log10 of a ceiling on the calculated channels' forward rate per second at 200, 300 and 400 °C": {"ωB97M-V": [-27.2, -20.1, -15.0], "PBE0-D3(BJ)": [-26.3, -19.3, -14.4], "r²SCAN-D4": [-24.5, -17.9, -13.2], "ωB97M(2)": [-27.5, -20.3, -15.2], "CCSD(T)": [-26.8, -19.7, -14.8]}}}}, "simulated_growth": {"about": "Simulated every 25 °C. Growth is the metal's atoms a nm² in the last cycle, and counts from 0.15. It's unlimited, as in chemical vapour deposition, if it's over 30 or if a dose of the precursor by itself still deposits over a quarter as much after 200 to 1,900 s of it, on the shared steps, which lack any traps or routes that this cycle's add. That deposit may then still be changing, by tenfold or more. What one reactant deposits otherwise is named at about that share, and etching is a net loss of the metal. Such rates assume an endless supply of gas. Self-limited growth needn't be saturated, since the cycle may clear the residues that stop a reactant by itself. A window is where growth is self-limited, the metal's share of the deposit is within 9 at.% of the film's, the precursor doesn't go on depositing with its residues, and no foreign solid is named. One is named only if it's favoured at the end of every dose (in unlimited growth, of the precursor's), among the elements and the incomplete set of compounds, nearly all binary, that were calculated. The face also has to hold over one atom a nm² of each of its foreign elements, even if only in whole ligands, so a solid may be favoured within a window too. Of several, the one that gains most for each of its atoms is named, though another may be more stable. Wherever growth passed those tests as self-limited, up to five cycles were also run with the precursor's dose 100 times as long, and likewise with that of any co-reactant with Al or Zn. The precursor's part of a deposit is its metal, and that co-reactant's is all the rest. Unless that part was then under 4.5 atoms a nm², or under 7.5 times the usual growth, whole runs followed with the dose 10 and 100 times as long, and one that swings gives its mean. A rise from one length to the next is steep if each usual dose's length adds over 0.15 atoms a nm², and over a quarter of the usual growth. Growth doesn't count as self-limited where that part passes 45 atoms a nm² (80 for the precursor on a metal, with a co-reactant of Si or B, or with one of Al or Zn where the precursor alone deposits under 0.15) with or after a steep rise, even if it then levels off. Where the hundredfold dose gave under 45, but over 13.5 and over 22.5 times the usual growth, a dose 1,000 times as long was run too, which counts only if its own rise is steep. All those runs start from the clean face, which a longer dose can poison sooner, so a rise can be missed. The amounts are given up to 400 °C, and not for the further runs. All four functionals put every checked deposition from a halide, a carbonyl or RuO4 too far uphill, by about half of its enthalpy's mean size, so a lack of growth, or etching, may be false even where they agree.", "doubt": "The precursor's carbon has no sink in the model's main runs, so any that stays shuts the face, and limits the growth by assumption. A lack of deposition by the precursor alone, or a window's upper end, is therefore no sign that it's stable. In the other limit, if its carbon can also become graphite with no barrier, which may be too easy, the precursor alone first goes on depositing at 250 °C in rev-vdW-DF2. Only bare C atoms and chains become graphite, so any other fragments can jam the face, and delay that by over 100 K. Growth counts as self-limited at 200 to 275 °C in RPBE, but may not be saturated, since at up to 100 K less the deposit rises steeply with a longer dose. Near or below the simulated amounts of O*, DFT's layers rebuild the face or react, so their saturation is unsure, and a real face may go on reacting. Whether rev-vdW-DF2 has a window rests on which adsorbates are assumed to crowd each other.", "rev-vdW-DF2": {"outcomes": {"50 to 125 °C": "no growth of Mo, with solid MoO2 favoured", "150 to 650 °C": "self-limited growth"}, "°C": [100, 150, 200, 250, 300, 350, 400], "Mo in a cycle": [0, 1.2, 0.99, 0.37, 0.66, 0.5, 0.44], "Mo from the precursor alone, with no sink for its carbon": [0, 0, 0.027, 0, 0, 0, 0], "Mo from the precursor alone, if its residues can form solids, and its carbon graphite, with no barrier": [0, 0, 0.021, 0.62, 7.1, 100, 1000], "C left in broken ligands by its first dose": [0, 0.014, 0.25, 3.3, 14, 14, 13], "at_125_°C_where_the_cycles_give_no_growth": {"left_on_each_nm2": {"O*": 16, "MoO(Cp)*": 2.4, "H*": 0.66}, "most_limiting_step": "Mo(Cp)* → Mo* + (Cp)*, in the dose and purge of MoHCp(CO)3. Its barrier on the bare face is 0.15 eV. Made ten times faster both ways, it raises the growth a few cycles later from 1.4e-08 to 1.1e-07, the most of 38 tried that pile up no residue. Over the last 20 of 200 more cycles the mean growth is 8.6e-08 with that haste, and 1.3e-08 without. It makes a bare adatom, which real growth may not need."}}, "r²SCAN+rVV10": {"outcomes": {"50 to 150 °C": "no growth of Mo, with solid MoO2 favoured", "175 to 300 °C": "self-limited growth, with solid MoO2 favoured", "325 to 650 °C": "self-limited growth"}, "°C": [100, 150, 200, 250, 300, 350, 400], "Mo in a cycle": [0, 0, 0.55, 0.32, 0.39, 0.39, 0.29], "Mo from the precursor alone, with no sink for its carbon": [0, 0, 0.0055, 0.027, 0, 0, 0], "Mo from the precursor alone, if its residues can form solids, and its carbon graphite, with no barrier": [0, 0, 0.0053, 0.14, 2.5, 32, 400], "C left in broken ligands by its first dose": [0, 0, 0.047, 0.86, 11, 14, 13], "at_150_°C_where_the_cycles_give_no_growth": {"left_on_each_nm2": {"O*": 16, "H*": 3.9, "MoO(Cp)*": 2.4}, "most_limiting_step": "Mo(Cp)* → Mo* + (Cp)*, in the dose and purge of MoHCp(CO)3. Its barrier on the bare face is 0.18 eV. Made ten times faster both ways, it raises the growth a few cycles later from 7.6e-07 to 6.1e-06, the most of 34 tried that pile up no residue. Over the last 20 of 200 more cycles the mean growth is 7.6e-06 with that haste, and 1e-06 without. It makes a bare adatom, which real growth may not need."}}, "optB88-vdW": {"outcomes": {"50 to 100 °C": "no growth of Mo, with solid MoO2 favoured", "125 to 200 °C": "self-limited growth, with solid MoO2 favoured", "225 °C": "self-limited growth", "250 to 300 °C": "self-limited growth, with solid MoO2 favoured", "325 to 650 °C": "self-limited growth"}, "°C": [100, 150, 200, 250, 300, 350, 400], "Mo in a cycle": [0, 1.4, 1.3, 1.2, 0.85, 0.6, 0.52], "Mo from the precursor alone, with no sink for its carbon": [0, 0, 0.0061, 0, 0, 0, 0], "Mo from the precursor alone, if its residues can form solids, and its carbon graphite, with no barrier": [0, 0, 0.14, 3.4, 30, 79, 420], "C left in broken ligands by its first dose": [0, 0.023, 0.58, 13, 14, 14, 13], "at_100_°C_where_the_cycles_give_no_growth": {"left_on_each_nm2": {"O*": 16, "MoO(Cp)*": 2.5, "H*": 0.92}}}, "RPBE": {"outcomes": {"50 to 125 °C": "no growth of Mo, with solid Mo4O11 favoured", "150 °C": "self-limited growth, with solid MoO2 favoured", "175 °C": "growth; the deposit rises steeply with a longer dose of MoHCp(CO)3, to several layers", "200 to 275 °C": "self-limited growth", "300 °C": "self-limited growth; the precursor by itself deposits more if its residues can form MoC", "325 to 650 °C": "self-limited growth"}, "°C": [100, 150, 200, 250, 300, 350, 400], "Mo in a cycle": [0, 0.19, 12, 15, 4.8, 2.9, 2.3], "Mo from the precursor alone, with no sink for its carbon": [0, 0.011, 0.01, 0, 0, 0, 0], "the same if its residues can form solids": [0, 0.018, 0.018, 0.36, 1.2, 0, 0.0056], "Mo from the precursor alone, if its residues can form solids, and its carbon graphite, with no barrier": [0, 0.35, 10, 170, 1000, 7200, 26000], "atoms a nm² in a cycle with longer doses of MoHCp(CO)3": {"150 °C": {"times as long": [1, 10, 100], "Mo": [0.19, 0.6, 5.2]}, "175 °C": {"times as long": [1, 10, 100], "Mo": [3.5, 16, 98]}}, "C left in broken ligands by its first dose": [0, 0.94, 12, 14, 14, 14, 14], "at_125_°C_where_the_cycles_give_no_growth": {"left_on_each_nm2": {"O*": 14, "MoO(Cp)*": 2.4}, "most_limiting_step": "The face is still slowly filling with C and O, of which the doses remove less than they bring."}}, "rev-vdW-DF2, if every adsorbate crowds every other": {"50 to 75 °C": "no growth of Mo, with solid MoO2 favoured", "100 to 275 °C": "no growth of Mo, with solid C favoured", "300 to 650 °C": "no growth of Mo, with solid MoO2 favoured"}}, "one_simulated_cycle": {"about": "Cycle 3 of rev-vdW-DF2's simulation at 275 °C, on each nm². Only the largest amounts are given.", "doses": [{"dose": "MoHCp(CO)3", "gases_given_off_less_taken_up": {"CO(g)": 1.6, "H2(g)": 0.96, "MoHCp(CO)3(g)": -0.55, "CpH(g)": 0.22}, "left_after_its_purge": {"O*": 14, "C2*": 6.5, "C*": 1.3}}, {"dose": "O2", "gases_given_off_less_taken_up": {"O2(g)": -15, "CO2(g)": 14}, "left_after_its_purge": {"O*": 16}}, {"dose": "CH3OH", "gases_given_off_less_taken_up": {"H2(g)": 3100, "CH3OH(g)": -1600, "CO(g)": 1500, "CO2(g)": 14}, "left_after_its_purge": {"O*": 14, "C2*": 5.8, "C*": 1.1}}]}, "simulated_window_up_to_400_°C": {"rev-vdW-DF2": "150 to 400 °C", "r²SCAN+rVV10": "325 to 400 °C", "optB88-vdW": "225 and 325 to 400 °C", "RPBE": "200 to 275 and 325 to 400 °C", "agreement": "All have one, and share 325 to 400 °C.", "rev-vdW-DF2, if every adsorbate crowds every other": "none", "what the precursor's own deposition leaves of each window if its carbon can also become graphite with no barrier": {"rev-vdW-DF2": "150 to 225 °C", "r²SCAN+rVV10": "none", "optB88-vdW": "none", "RPBE": "none"}, "caveat": "Within rev-vdW-DF2's window, a long dose of the precursor by itself favours solid C. It might go on decomposing on that solid, which the model can't show, so a real window may end far lower.", "solids_within_a_cycle": "At 275 °C rev-vdW-DF2 favours solid C after MoHCp(CO)3, by 0.84 eV an atom; and MoO2 after O2, by 1.62 eV an atom; and MoC after CH3OH, by 0.34 eV an atom. The model keeps such atoms on top, for another dose to remove, so a real film may be less pure, or that solid.", "self-limited growth, without the window's other conditions": {"rev-vdW-DF2": "150 to 400 °C", "r²SCAN+rVV10": "175 to 400 °C", "optB88-vdW": "125 to 400 °C", "RPBE": "150 and 200 to 400 °C"}}}